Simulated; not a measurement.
{"formula": "CaNiSn", "space_group": "Pnma", "property": "optical response and colour of a metal", "method": {"name": "r²SCAN", "program": "dft", "known_error": "In our tests on 21 metals, its reflectance near 633 nm missed the measured one by 4 percentage points in the median, but by 19 to 28 in copper, TiN and AuAl₂, and in an earlier test by 38 in VN."}, "notes": ["The spectrum is that of independent particles, without local fields or spin–orbit coupling. The free electrons' damping isn't calculated, but taken as 0.1 eV. The transitions between bands are smeared by 0.1 eV, and their lifetimes, which would smooth peaks and dips, are left out.", "A reflectance is a flat surface's at normal incidence, and the colour is that of its mirror reflection in daylight. They and ε are means over polarisations. The film is free-standing and has that mean ε, and the sunlight is AM1.5G. The sphere is far smaller than the wavelength, and a value for a range is a mean over photon energy. The dip is the lowest clear local minimum from 390 to 750 nm, and its place is only rough.", "The lowest plasmon is taken as the first energy at which ε₁ rises through zero with an ε₂ under 2, or under 5 if that zero is sharp. The strongest peak of energy loss can lie far higher. Over 8 eV ε₁ often grazes zero, so the plasmon can be many eV wide, and another zero could have counted. Its energy hasn't been tested against measurement."], "structure": {"cell": {"a": 7.351, "b": 4.52, "c": 7.513}, "sites": [["Ca", "4c", 0.0176, 0.25, 0.1879], ["Ni", "4c", 0.3133, 0.25, 0.9077], ["Sn", "4c", 0.1769, 0.25, 0.5856]], "relaxed_in": "r²SCAN", "starting_structure": "a calculated one from the Open Quantum Materials Database"}, "values": {"unscreened_plasma_energy_of_free_electrons_eV": 3.72, "least_unscreened_plasma_energy_over_polarisations_eV": 3.11, "polarisation_of_plasmon_and_onset": "along b", "lowest_plasmon_eV": 12.99, "interband_onset_eV": null, "reflectance_percent": {"450 nm": 48, "550 nm": 45, "633 nm": 40, "650 nm": 41}, "permittivity_at_633_nm": {"ε1": 0.66, "ε2": 9.8}, "dip_in_reflectance": {"wavelength_nm": 620, "reflectance_percent": 39}, "interband_ε2": {"0.5 eV": 63, "0.75 eV": 40, "1 eV": 27, "1.25 eV": 18, "1.5 eV": 13, "2 eV": 9.7, "3 eV": 7.9, "5 eV": 5.1}, "colour_CIELAB": {"L*": 72, "a*": -5, "b*": -3, "C*": 6}, "sunlight_absorbed_by_an_opaque_piece_percent": 44, "daylight_through_a_10_nm_film_percent": 34, "width_of_hyperbolic_range_eV": 0.0, "absorption_of_a_small_sphere_in_water_um2_per_um3": {"400 to 700 nm": 22, "700 to 1350 nm": 8.7}, "mean_interband_ε2_from_800_to_2500_nm": 29}, "ground_state": {"method": "r²SCAN", "program": "dft", "energy_above_hull_meV_per_atom": 4, "magnetic_order": "none"}, "notes_on_the_results": {"notes": ["The free electrons' plasma energy is 3.72 eV (3.1 along a, 4.2 along b and 3.8 along c). The plasmon is given for light polarised along b, where the crystal conducts best. That polarisation's ε₁ first rises through zero at 1.86 eV, but with an ε₂ of 5.9 that is too damped to count as a plasmon. The lowest zero that is sharp, or has little loss, is the plasmon at 12.99 eV.", "Up to 8 eV, the mean ε₂ of the transitions between bands has a local peak of 14 at 2.4 eV. For light polarised along b, the ε₂ of the transitions between bands is already over 1 at 0.3 eV, the lowest energy that is looked at, so no onset is given. A clear window, in which it stays under 1 just above the plasmon, is looked for only where the plasmon lies under 5 eV.", "At 633 nm, by axis, ε is −0.68 + 14i along a, 3.4 + 6.2i along b and −0.69 + 9.1i along c. Depending on the polarisation, it reflects 49% along a, 28% along b and 42% along c, a contrast of 21 points.", "Between 0.5 and 5 eV, a small sphere of it in water absorbs with its most prominent peak at 1.79 eV, where its cross-section for each volume is 20 μm² per μm³ and ε is −1.8 + 6.2i for the polarisation that absorbs most. By 5 eV that cross-section has risen further, to 84. The sphere's plasmon needs ε₁ near −3.5 and a small ε₂.", "From 2.79 eV to 4.15 eV, ε₁ is negative for one polarisation and positive for another, and that is the widest of several such stretches. But to count as hyperbolic it has to be larger in size than ε₂ in both, and no such range is 0.05 eV wide. Within that stretch it comes nearest at 3.09 eV, where ε is 0.80 + 6.7i along a, 1.9 + 9.0i along b and −2.1 + 8.2i along c."]}, "run_times": {"this_property": ["r²SCAN single point with independent-particle optics (12 atoms, 224 k-points, 112-point k-mesh for the optics, 198 bands, k·p interpolation between the k-points): 2.5 min on 4 vCPUs (AMD EPYC)."]}}